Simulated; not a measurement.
{"formula": "K2CrF8", "space_group": "C2/m", "property": "electric field gradients and quadrupole couplings", "method": {"name": "r²SCAN", "program": "dft", "known_error": "In our tests on 74 crystals, none a known magnet or with a U, 83 quadrupole couplings lay typically 10% from the measured ones, but small ones can be far off, and in four salts with nearly degenerate d orbitals Fe's Mössbauer splittings were mostly 1.6 to 3 times too large."}, "notes": ["The gradients are for atoms at rest. Vzz is the tensor's principal value of largest size. A coupling is the size of eQVzz/h, for the isotope's tabulated quadrupole moment Q (Stone, IAEA, INDC(NDS)-0833, 2021). A site's number counts its element's sites in the structure's order.", "The gradients are those of the magnetic state, whose order, uneven filling of the orbitals or slight distortion can give a site a gradient or an asymmetry that the structure's symmetry forbids. Where it makes a site's atoms differ, the largest is given. An NQR line leaves out the hyperfine field of that order, which would split it.", "The remaining notes are on the crystal's structure and ground state.", "r²SCAN can choose the wrong magnetic order, or give one to a crystal that really has none."], "caution": "The crystal's structure or ground state is in some doubt; see the notes after the results.", "values": {"sites": {"K": {"Vzz_1e21_V_per_m2": -1.49, "asymmetry": 0.43, "Vzz_axis": "towards a neighbouring F", "isotope": "39K", "quadrupole_coupling_size_MHz": 2.18, "highest_NQR_line_MHz": 1.12}, "Cr": {"Vzz_1e21_V_per_m2": 9.99, "asymmetry": 0.1, "isotope": "53Cr", "quadrupole_coupling_size_MHz": 36.2, "highest_NQR_line_MHz": 18.2}, "F1": {"Vzz_1e21_V_per_m2": 7.89, "asymmetry": 0.03}, "F2": {"Vzz_1e21_V_per_m2": 26.0, "asymmetry": 0.07}, "F3": {"Vzz_1e21_V_per_m2": 10.4, "asymmetry": 0.6}}}, "structure": {"cell": {"a": 10.805, "b": 7.804, "c": 4.895, "beta": 114.52}, "sites": [["K", "4i", 0.3282, 0, 0.6937], ["Cr", "2a", 0, 0, 0], ["F", "4i", 0.0974, 0, 0.7942], ["F", "4i", 0.4275, 0, 0.2936], ["F", "8j", 0.1089, 0.1608, 0.2397]], "relaxed_in": "r²SCAN", "starting_structure": "a calculated one from the Alexandria database"}, "ground_state": {"method": "r²SCAN", "program": "dft", "energy_above_hull_meV_per_atom": 32, "magnetic_order": "ferrimagnetic", "kind_of_order_is_decided_in_this_method": false}, "notes_on_the_results": {"notes": ["The remaining notes are on the crystal's structure and ground state.", "The magnetic order is undecided, since the lowest states are too close to rank with confidence.", "Without a U, the gap in r²SCAN of a compound with moments on an open d shell can be several times too narrow."]}, "run_times": {"this_property": ["r²SCAN single point with electric field gradients (11 atoms, 224 k-points, spin-polarised): 72 s on 4 vCPUs (Intel Xeon)."]}}